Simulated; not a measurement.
{"formula": "Rb4FeTeCl12", "space_group": "P4/mmm", "property": "relaxed structure and formation energy", "method": {"name": "r²SCAN+U+rVV10 (U = 2.5 eV on Fe)", "program": "dft", "known_error": "On oxides and halides with a U in our tests, it missed measured formation enthalpies by 0.03 eV per atom and volumes by 2% on average. Its competing phases and elements may have used any of our builds. Put on one zero, their energies agreed within 0.13 meV per atom in nine of ten, but about one magnetic run in fifty ended in another state."}, "notes": ["A learned potential took the relaxation's first steps, and DFT finished it. No distortion of lower symmetry was looked for, except any that an order of spins or orbitals brings, so the crystal may be unstable against one.", "The values with spin–orbit coupling rest on a further run, with no atom moved and the spins started along c. All the others leave it out.", "The hull is built from a list of measured and predicted phases of these elements, in the same method. Most of those were relaxed by a learned potential and then loosely by DFT, which in a few left the potential's cell as it was.", "The energies of the metals with a U, and of O₂, F₂ and Cl₂, each have a shift that is fitted to measured formation enthalpies.", "A label such as Cl1 counts that element's sites, in the structure's order.", "The formation energy is relative to bcc Rb, Fe's fitted energy, trigonal Te and Cl₂'s fitted energy.", "Our list of phases has no other structure of this formula, so none was compared.", "r²SCAN+U+rVV10 can choose the wrong magnetic order, or give one to a crystal that really has none."], "caution": "Some of these results are doubtful; see the notes after them.", "values": {"formation_energy_eV_per_atom": -1.501, "energy_above_hull_meV_per_atom": 11, "band_gap_eV": 0.0, "states_at_fermi_level_per_eV_per_atom": 0.32, "unenhanced_sommerfeld_coefficient_mJ_per_K2_per_mol_of_atoms": 0.75, "density_g_per_cm3": 3.21, "volume_Å3_per_atom": 27.35, "magnetic_order": "ferromagnetic", "kind_of_order_is_decided_in_this_method": true, "net_moment_μB_per_formula_unit": 4.04, "formation_energy_with_spin_orbit_eV_per_atom": -1.498, "band_gap_with_spin_orbit_eV": 0.0, "states_at_fermi_level_with_spin_orbit_per_eV_per_atom": 0.32, "dimensions_of_bonding": 3, "is_polar": false, "nearest_neighbours_Å": {"Fe–Cl": 2.38, "Te–Cl": 2.47, "Rb–Cl": 3.38}, "neighbours": {"Rb": "12 Cl (4 at 3.38, 4 at 3.50 and 4 at 3.68 Å) [RbCl₁₂ cuboctahedron]", "Fe": "6 Cl (4 at 2.38 and 2 at 2.40 Å) [FeCl₆ octahedron]", "Te": "6 Cl (4 at 2.47 and 2 at 2.49 Å) [TeCl₆ octahedron]", "Cl1 and Cl3": "1 Fe at 2.38 to 2.40 Å and 4 Rb at 3.38 to 3.50 Å", "Cl2 and Cl4": "1 Te at 2.47 to 2.49 Å and 4 Rb at 3.50 to 3.68 Å"}, "lowest_mixture_of_other_formulas": [{"formula": "Rb2TeCl6", "space_group": "Fm-3m", "share_of_atoms": 0.5, "formation_energy_eV_per_atom": -1.483, "structure_is_from": "the Materials Project"}, {"formula": "Rb3Fe2Cl9", "space_group": "P-3m1", "share_of_atoms": 0.389, "formation_energy_eV_per_atom": -1.632, "structure_is_from": "our own calculations"}, {"formula": "RbCl3", "space_group": "Pnma", "share_of_atoms": 0.111, "formation_energy_eV_per_atom": -1.216, "structure_is_by_analogy": true}], "energy_above_that_mixture_meV_per_atom": 11}, "structure": {"cell": {"a": 6.992, "c": 10.069}, "sites": [["Rb", "4i", 0, 0.5, 0.2288], ["Fe", "1a", 0, 0, 0], ["Te", "1d", 0.5, 0.5, 0.5], ["Cl", "2g", 0, 0, 0.2382], ["Cl", "2h", 0.5, 0.5, 0.253], ["Cl", "4j", 0.2403, 0.2403, 0], ["Cl", "4k", 0.2497, 0.2497, 0.5]], "relaxed_in": "r²SCAN+U+rVV10 (U = 2.5 eV on Fe)", "before_relaxation": {"source": "a guess, made by putting other elements into another crystal's structure, and relaxing or resizing it with learned potentials", "space_group": "P4/mmm", "cell": {"a": 7.123, "c": 10.087}, "sites": [["Rb", "4i", 0, 0.5, 0.24], ["Fe", "1a", 0, 0, 0], ["Te", "1d", 0.5, 0.5, 0.5], ["Cl", "2g", 0, 0, 0.2223], ["Cl", "2h", 0.5, 0.5, 0.2469], ["Cl", "4j", 0.2252, 0.2252, 0], ["Cl", "4k", 0.2483, 0.2483, 0.5]]}}, "notes_on_the_results": {"notes": ["The states at the Fermi level are averaged over about 0.1 eV. Its bands overlap so little that this average may be what gives it most of them, so they and the Sommerfeld coefficient are only rough.", "Occupations of the d shells' natural orbitals, out of 1 for each spin, with U = 2.5 eV on Fe: Fe, majority 1.00 × 3, 0.99, 0.97 and minority 0.35 × 2, 0.08 × 3.", "The electrons with a U may settle in several states, and this is the lowest that a search found in this cell.", "Any gap is under 0.05 eV, as the valence and conduction bands touch or nearly do.", "With spin–orbit coupling it has no gap, as the last band that the electrons could fill and the next, of both spins together, overlap by at least 0.02 eV. Without it there is none, as they overlap by at least 0.02 eV. The two overlaps come from different k-points, so a change in them needn't all be the coupling's. With so many states at the Fermi level, that doesn't mean that it is near a gap.", "The crystal comes out as a metal with its U, which suits insulators: a U favours moments, and an order of charges or orbitals that would open a gap can be missed."]}, "run_times": {"relaxation_and_ground_state": ["The learned potential PET-OMat, first guess at the structure, which DFT may not use (18 atoms): 6 s on 4 vCPUs (AMD EPYC).", "r²SCAN+U+rVV10 single point, 14 runs (18 atoms, spin-polarised): from 21 s (18 k-points, light settings) to 59 s (36 k-points) on 4 vCPUs (Intel Xeon), summing to 9.0 min.", "r²SCAN+U+rVV10 single point, 16 runs (spin-polarised): from 7 s (18 atoms, 72 k-points, light settings) to 3.1 min (72 atoms, 128 k-points) on 16 vCPUs, summing to 9.7 min.", "r²SCAN+U+rVV10 search for the lowest filling of the orbitals, 3 runs (18 atoms, spin-polarised, light settings): from 29 s (8 k-points) to 16 min (4 k-points) on 4 vCPUs (Intel Xeon), summing to 18 min.", "r²SCAN+U+rVV10 relaxation, 2 runs (18 atoms, spin-polarised): 21 s (72 k-points, 7 steps) and 41 s (96 k-points, 8 steps) on 16 vCPUs.", "r²SCAN+U+rVV10 single point, 2 runs (18 atoms, 36 k-points): 23 s (light settings) and 88 s (spin-polarised) on 4 vCPUs.", "r²SCAN+U+rVV10 single point with band energies, 2 runs (18 atoms, 512 k-points, spin-polarised): 22 s (bands at 3 k-points) and 31 s (bands at 78 k-points) on 16 vCPUs (AMD EPYC).", "r²SCAN+U+rVV10 single point with density of states (18 atoms, 75 k-points, 600-point k-mesh for the density of states, spin-polarised): 55 s on 16 vCPUs (Intel Xeon).", "r²SCAN+U+rVV10+SOC single point with density of states (18 atoms, 75 k-points, 600-point k-mesh for the density of states): 11 min on 16 vCPUs (Intel Xeon).", "r²SCAN+U+rVV10+SOC single point with band energies (18 atoms, 75 k-points, bands at 16 k-points): 25 s on 16 vCPUs (AMD EPYC).", "Together these used 8.4 vCPU-hours."]}}